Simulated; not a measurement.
{"formula": "MgFeRuP2", "space_group": "I-4m2", "property": "plasma frequency and Fermi velocity", "method": {"name": "r²SCAN", "program": "The DFT code and BoltzTraP2 26.3.1", "known_error": "In our tests on 28 metals, its plasma frequencies missed the measured ones by 13% in the median and were mostly too high, most of all in the magnets Fe and FeSn, at 1.7 and 2.6 times the measured."}, "notes": ["BoltzTraP2 interpolated the bands from 409 irreducible k-points. The sums over the Fermi surface are at 300 K, without spin–orbit coupling, averaged over magnetic domains. The plasma frequency is Drude's, unscreened. All electrons are taken to have one mean free path λ, which isn't calculated. Correlations that make electrons heavier are left out.", "These are the figures of the magnetic order that is given, and can change much with that order.", "The remaining notes are on the crystal's structure and ground state.", "r²SCAN puts the magnetic metals Cr, Fe and Co too low in energy beside many of their compounds, so one that has been made can seem unstable, most of all where that element is among its competing phases.", "r²SCAN can give a metal moments that are too large, or that the real one lacks, and can choose the wrong order."], "values": {"plasma_frequency_eV": 2.55, "rms_fermi_velocity_1e5_m_per_s": 2.66, "resistivity_times_mean_free_path_1e-16_ohm_m2": 22.1, "lowest_plasma_frequency_eV": 2.41, "highest_plasma_frequency_eV": 2.62, "resistivity_times_mean_free_path_along_best_axis_1e-16_ohm_m2": 21.1, "resistivity_times_mean_free_path_along_worst_axis_1e-16_ohm_m2": 24.6}, "structure": {"cell": {"a": 3.918, "c": 9.083}, "sites": [["Mg", "2a", 0, 0, 0], ["Fe", "2c", 0, 0.5, 0.25], ["Ru", "2d", 0, 0.5, 0.75], ["P", "4e", 0, 0, 0.3764]], "relaxed_in": "r²SCAN", "starting_structure": "a calculated one from the Alexandria database"}, "ground_state": {"method": "r²SCAN", "program": "dft", "energy_above_hull_meV_per_atom": 78, "magnetic_order": "antiferromagnetic"}, "notes_on_the_results": {"notes": ["The plasma frequency is 2.62 eV in the ab plane and 2.41 along c, with a root mean square of 2.55. On their own k-mesh, these sums have 0.49 states per eV and atom at the Fermi level.", "The resistivity times λ is 21.1 × 10⁻¹⁶ Ω m² in the ab plane and 24.6 along c, with a harmonic mean of 22.1."]}, "run_times": {"this_property": ["r²SCAN single point with band energies, 3 runs (10 atoms, 735 k-points, spin-polarised): from 29 s (bands at 144 k-points) to 46 s (bands at 320 k-points) on 16 vCPUs (AMD EPYC), summing to 1.9 min.", "BoltzTraP2, band interpolation and Boltzmann transport, 2 runs (10 atoms, 8 bands): 3 s (144 irreducible k-points) and 5 s (409 irreducible k-points) on 4 vCPUs (AMD EPYC).", "Together these used 32 vCPU-minutes."]}}